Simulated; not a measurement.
{"formula": "BaSnGe3O9", "space_group": "P-6c2", "property": "piezoelectric response", "method": {"name": "r²SCAN, from the Berry phases and stresses of strained cells, the Born charges and the vibrations at Γ, at 0 K", "program": "dft", "known_error": "In our tests of r²SCAN on three crystals like wurtzite, d₃₃ was 2 to 20% from the measured one, and a soft crystal's coefficients, or those whose electrons' and atoms' parts largely cancel, can be much further off."}, "notes": ["The coefficients are the independent ones of one domain, in Voigt's notation, with x along a and y in the plane of a and b. e is for a held strain, and d for a free crystal.", "The values leave out spin–orbit coupling.", "The remaining notes are on the crystal's structure and ground state.", "The gap in r²SCAN is typically 20 to 30% too narrow, by our tests."], "caution": "Some of these results are doubtful; see the notes after them.", "values": {"largest_longitudinal_e_C_per_m2": 0.05, "largest_longitudinal_d_pC_per_N": 0.6, "largest_shear_d_pC_per_N": 1.1, "size_of_hydrostatic_d_pC_per_N": 0.0, "largest_longitudinal_g_mV_m_per_N": 7.9, "largest_thickness_coupling_k2_percent": 0.0, "largest_shear_thickness_coupling_k2_percent": 0.1, "largest_clamped_film_e31f_C_per_m2": 0.07, "largest_harvesting_figure_GPa": 0.1, "e_C_per_m2": {"e22": 0.05}, "d_pC_per_N": {"d22": 0.6}, "elastic_constants_GPa": {"C11": 152, "C12": 66.7, "C13": 79.5, "C33": 186, "C44": 40.4}}, "structure": {"cell": {"a": 6.927, "c": 10.302}, "sites": [["Ba", "2a", 0, 0, 0], ["Sn", "2c", "1/3", "2/3", 0], ["Ge", "6k", 0.4453, 0.0389, 0.25], ["O", "6k", 0.3979, 0.268, 0.25], ["O", "12l", 0.0989, 0.4092, 0.1091]], "relaxed_in": "r²SCAN", "starting_structure": "a measured one from the Crystallography Open Database"}, "ground_state": {"method": "r²SCAN", "program": "dft", "energy_above_hull_meV_per_atom": 7, "magnetic_order": "none"}, "notes_on_the_results": {"notes": ["The longitudinal e is largest in size along the lattice's [1 −1 0], at +0.05 C/m². Of that, +0.05 comes from the electrons with the atoms held, and 0.00 from the atoms' shifts.", "A plate's most nearly longitudinal thickness vibration has a coupling k² of under 0.1%, however the plate is cut. A shear thickness vibration's k² is up to 0.1%, with the normal along a. Its motion is along (x, y, z) = (0.00, 1.00, 0.00), with an e of 0.05 C/m² in size and a stiffness at zero field of 42.4 GPa. The static permittivity along that normal is 8.0.", "In a film that its substrate holds in the plane, the transverse coefficient e₃₁,f, which is the charge on its faces for a stretch in the plane, is up to 0.07 C/m² in size, with the film's normal along the lattice's [1 −1 0]. With that normal, e₃₁,f is −0.07 C/m² for a stretch along (x, y, z) = (0.50, 0.87, 0.00), against −0.02 for one across that. Of the −0.07, −0.07 comes from the electrons with the atoms held, and 0.00 from the atoms' shifts. The harvesting figure e₃₁,f²/ε is up to 0.1 GPa, with the normal along the lattice's [1 −1 0], where the film's relative permittivity is 8.0.", "In size, the largest longitudinal d is 0.6 pC/N, along the lattice's [1 −1 0]. The largest voltage coefficient g of a plate with electrodes on its faces, which is d over the free crystal's permittivity, both along its normal, is 7.9 mV m/N, along the lattice's [1 −1 0]. The largest shear coefficient of any cut is 1.1 pC/N in size, with the field along a, and the shear in a plane that contains the field. The crystal isn't polar, so an equal pressure on all sides gives no polarisation.", "No total e here reaches 0.1 C/m², and two programs' values can differ by 0.02 C/m², so e and the figures that follow from it are rough."]}, "run_times": {"this_property": ["r²SCAN DFPT Γ-point phonons, permittivity and Born charges with their ground state (28 atoms, 48 k-points, further k-points of its own for the field's response): 2.0 min on 16 vCPUs (AMD EPYC).", "r²SCAN single point with Berry-phase polarisation, 3 runs (28 atoms, 48 k-points): 79 to 82 s each on 4 vCPUs (AMD EPYC), summing to 4.0 min.", "r²SCAN single point with Berry-phase polarisation, 2 runs (28 atoms, 48 k-points): 57 to 58 s each on 16 vCPUs (AMD EPYC).", "Together these used 78 vCPU-minutes."]}}